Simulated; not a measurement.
{"material": "Yb₃Si₅ on InGaAs₂(110)", "family": "semiconductors under one contact", "design": {"semiconductor": "InGaAs2", "face": "(110)", "contact": "Yb3Si5"}, "name": "Yb₃Si₅ on InGaAs₂(110)", "semiconductor": "InGaAs2", "semiconductor_face": "(110)", "contact": "Yb3Si5", "contact_structure": "AlB₂ type with ordered vacancies", "contact_space_group": "P-62m", "spin": "none, so any magnetic order is left out", "terminating_element": null, "segregated_element": null, "method": "Periodic cells of alternating semiconductor and contact, each with two interfaces and its own orientation of the contact, which takes the strain. The learned potential PET-MAD chose each cell's endings and arrangement. Our DFT code then relaxed all but the semiconductor's middle in r²SCAN (PAW, 480 eV). A barrier joins r²SCAN's Fermi level to the bulk's HSE06 band edges through the electrostatic potential in that middle, with spin–orbit coupling in the valence edge. It and the interface energy are means of the cell's two interfaces. The interface energy is against the bulk semiconductor and the strained contact, whose strain energy is r²SCAN's, at the chemical potentials given, which are in the middle of any range that is left free, and against the pure element for any added atoms. What any stress in that crystal adds to their difference is taken out. The comparison with measurements doesn't test that strain energy. The interface energy with no reservoir has each cell at the potentials that favour it least, of those that the two crystals allow with the difference between the two mixed elements held as given. A relaxation has settled once its forces are under 0.12 eV/Å and the next step promises under 0.03 eV, or once they are under 0.35 eV/Å and two steps have gained under 0.03 eV.", "check_against_measurements": {"summary": "The calculated electron barriers were compared with 84 published values, for cleanly laid metals and a few silicides on 16 semiconductors, and their difference between two semiconductors under one contact was 0.42 eV off (root mean square), or 0.38 eV without two partly finished cases. Diamond, SiC, GaN and ZnO were then set aside, as their barriers had been 0.6 to 1.2 eV off in separate checks of changing the contact, and on the other eleven it was 0.30 eV off, against 0.58 eV for predicting none, with barriers that were 0.16 eV too low on average, and nearly 0.4 eV on ZnS, ZnTe and CdTe. The difference between two contacts on one III–V crystal was worse than predicting none, and so was that between two nitrides or other such compounds on Si or Ge. On Ge, counting a later comparison, six of the seven contacts that were calculated under 0.35 eV measure 0.49 to 0.60. The ordered alloys, InAs, GaSb, AlSb, AlP, BP, BAs, BeTe, CdSe, the polar faces of CdS, compound contacts on any of these but Si and Ge, hole barriers, interface energies and the effect of changing the face are unchecked.", "properties": {"electron barrier": {"bar": "missed, with an error in a change of 0.42 eV, against a bar of 0.40 and 1.50 for predicting no change, once two partly finished cases are counted", "least_change_taken_as_resolved": "0.45 eV"}}, "failed": {"a barrier's change between two contacts on one III–V crystal": "an error in a change of 0.22 eV, against a bar of 0.40 and 0.17 for predicting no change", "a barrier's change between two nitrides or other such compounds on Si or Ge": "an error in a change of 0.36 eV, against a bar of 0.40 and 0.26 for predicting no change"}}, "notes": ["arsenic's chemical potential is against its layers as r²SCAN relaxed them, which lie much further apart than in grey arsenic", "every interface is clean and at 0 K; the search lets the outer 3 to 4 Å of each crystal mix, which for a reactive metal can take up most or all of the contact, as that may be only 11 Å thick", "the search is short and can miss the lowest arrangement, and the barriers have no image lowering or band bending", "the k-mesh is shifted to leave out the zone's centre, so states at a band's very edge aren't sampled; a negative barrier means that the Fermi level lies in the band, and its size is rough", "VASP supplied the band edges' small steps from the k-mesh to the true extrema, and the spin–orbit shift", "the two mixed elements' chemical potentials differ as the energies of formation of InAs and GaAs do, or as nearly as the contact allows", "InGaAs₂ is an ordered crystal, which stands for the alloy with equal parts"], "caution": "Some of these results are doubtful; see the notes after them.", "electron_barrier_eV": -0.3, "hole_barrier_eV": 0.82, "hse06_band_gap_eV": 0.52, "interface_energy_J_per_m2": -0.17, "interface_energy_with_no_reservoir_J_per_m2": 0.5, "values_are": "means over the cells", "cells_without_a_result": 0, "barrier_standard_error_eV": 0.32, "barrier_standard_error_is": "from the difference between a cell's two interfaces", "chemical_potentials_against_the_elements_eV": {"In": -0.36, "Ga": -0.49, "As": -0.36, "Yb": -0.79, "Si": -0.47}, "cells": [{"contact_face": "(11-20)", "contact_strains_percent": [2.6, 0.9], "area_angstrom2": 98.4, "formula": "As51Ga22In24Si40Yb32", "electron_barrier_eV": -0.3, "hole_barrier_eV": 0.82, "interface_energy_J_per_m2": -0.17, "rough_electron_barriers_at_the_semiconductors_upper_and_lower_faces_from_the_field_in_its_middle_eV": [0.02, -0.62], "k_mesh": [4, 2, 1], "largest_force_eV_per_angstrom": 0.078, "relaxation_settled": false, "thickest_mixed_layer_angstrom": 1.6, "contact_atoms": 72, "contact_atoms_over_3.6_angstrom_from_the_semiconductors": 45, "structure_from_the_learned_potential": {"lattice_angstrom": [[8.308, 0.0, 0.0], [0.0, 11.84, 0.0], [4.137, 0.118, 41.406]], "species": ["Si", "Si", "Si", "Si", "Si", "Si", "Si", "Si", "Si", "Si", "Yb", "Yb", "Yb", "Yb", "Yb", "Yb", "As", "As", "As", "As", "Ga", "Yb", "Yb", "As", "As", "As", "In", "In", "As", "In", "In", "Ga", "Ga", "As", "As", "Ga", "Ga", "As", "As", "As", "In", "As", "In", "As", "In", "As", "In", "Ga", "As", "Ga", "As", "Ga", "As", "Ga", "As", "As", "In", "As", "In", "As", "In", "As", "In", "Ga", "As", "Ga", "As", "Ga", "As", "Ga", "As", "As", "In", "As", "In", "As", "In", "As", "In", "Ga", "As", "Ga", "As", "Ga", "As", "Ga", "As", "As", "As", "As", "As", "In", "In", "In", "In", "Ga", "Ga", "Ga", "Ga", "As", "As", "As", "As", "As", "In", "In", "As", "As", "As", "Ga", "In", "In", "As", "As", "Yb", "Yb", "Yb", "Yb", "Yb", "Yb", "Si", "As", "Si", "Si", "Si", "Si", "Si", "Si", "Si", "Si", "Si", "Yb", "Yb", "Yb", "Yb", "Yb", "Yb", "Si", "Si", "Si", "Si", "Si", "Si", "Si", "Si", "Si", "Si", "Yb", "Yb", "Yb", "Yb", "Yb", "Yb", "Si", "Si", "Si", "Si", "Si", "Si", "Si", "Si", "Si", "Si", "Yb", "Yb", "Yb", "Yb", "Yb", "Yb"], "cartesian_positions_angstrom": [[6.243, 7.053, -15.668], [2.072, 7.054, -15.671], [6.247, 3.116, -15.322], [2.072, 3.112, -15.32], [2.046, 11.15, -15.306], [6.269, 11.144, -15.31], [6.269, 9.014, -14.416], [2.048, 9.016, -14.417], [6.248, 5.17, -14.139], [2.066, 5.17, -14.142], [4.156, 7.132, -13.386], [8.312, 7.137, -13.354], [4.156, 10.829, -12.998], [4.156, 3.266, -12.957], [8.311, 3.247, -12.818], [8.309, 10.928, -12.594], [2.158, 1.253, -11.996], [6.154, 1.253, -11.996], [2.105, 8.69, -11.912], [6.209, 8.686, -11.911], [4.157, 0.784, -10.551], [2.087, 6.127, -10.4], [6.233, 6.123, -10.402], [0.008, 4.252, -9.545], [4.161, 4.328, -9.458], [0.006, 10.95, -9.416], [2.11, 2.536, -9.537], [6.213, 2.535, -9.538], [4.16, 10.646, -9.145], [6.377, 9.295, -9.26], [1.943, 9.296, -9.255], [4.156, 5.824, -7.344], [0.001, 5.792, -7.345], [6.25, 7.265, -7.451], [2.064, 7.264, -7.449], [0.004, 11.866, -7.189], [4.158, 11.933, -7.107], [2.068, 1.37, -7.219], [6.249, 1.369, -7.219], [0.0, 10.478, -5.193], [6.231, 8.88, -5.193], [0.0, 4.557, -5.193], [6.231, 2.96, -5.193], [4.154, 10.478, -5.193], [2.077, 8.88, -5.193], [4.154, 4.557, -5.193], [2.077, 2.96, -5.193], [0.0, 0.0, -3.116], [6.231, 7.283, -3.116], [0.0, 5.92, -3.116], [6.231, 1.363, -3.116], [4.154, 0.0, -3.116], [2.077, 7.283, -3.116], [4.154, 5.92, -3.116], [2.077, 1.363, -3.116], [0.0, 10.478, -1.038], [6.231, 8.88, -1.038], [0.0, 4.557, -1.038], [6.231, 2.96, -1.038], [4.154, 10.478, -1.038], [2.077, 8.88, -1.038], [4.154, 4.557, -1.038], [2.077, 2.96, -1.038], [0.0, 0.0, 1.038], [6.231, 7.283, 1.038], [0.0, 5.92, 1.038], [6.231, 1.363, 1.038], [4.154, 0.0, 1.038], [2.077, 7.283, 1.038], [4.154, 5.92, 1.038], [2.077, 1.363, 1.038], [0.0, 10.478, 3.116], [6.231, 8.88, 3.116], [0.0, 4.557, 3.116], [6.231, 2.96, 3.116], [4.154, 10.478, 3.116], [2.077, 8.88, 3.116], [4.154, 4.557, 3.116], [2.077, 2.96, 3.116], [0.0, 0.0, 5.193], [6.231, 7.283, 5.193], [0.0, 5.92, 5.193], [6.231, 1.363, 5.193], [4.154, 0.0, 5.193], [2.077, 7.283, 5.193], [4.154, 5.92, 5.193], [2.077, 1.363, 5.193], [4.146, 10.408, 7.174], [0.003, 10.492, 7.271], [4.145, 4.545, 7.285], [0.003, 4.565, 7.292], [6.238, 2.969, 7.256], [2.063, 2.958, 7.257], [6.261, 8.858, 7.296], [2.04, 8.836, 7.325], [4.152, 11.731, 9.204], [4.142, 5.973, 9.316], [8.31, 5.983, 9.336], [0.0, 11.737, 9.416], [6.246, 1.349, 9.372], [2.062, 1.352, 9.383], [6.22, 7.291, 9.391], [2.081, 7.323, 9.475], [4.167, 10.305, 11.291], [2.08, 3.294, 11.198], [6.218, 3.28, 11.191], [8.284, 10.341, 11.422], [4.157, 4.879, 11.596], [8.296, 4.857, 11.598], [4.169, 0.992, 11.694], [6.268, 8.651, 11.681], [2.039, 8.734, 11.779], [2.025, 1.295, 13.283], [6.289, 1.254, 13.292], [4.108, 7.144, 13.955], [0.05, 7.143, 13.993], [4.144, 3.293, 14.234], [0.038, 11.133, 14.229], [8.306, 3.318, 14.245], [4.094, 11.072, 14.268], [6.236, 9.168, 15.227], [6.22, 5.305, 15.265], [2.077, 5.275, 15.361], [6.194, 1.303, 15.617], [2.074, 1.354, 15.635], [2.079, 7.335, 16.501], [6.219, 7.309, 16.599], [2.068, 11.066, 16.578], [6.227, 11.079, 16.665], [2.071, 3.377, 16.72], [6.223, 3.303, 16.714], [4.144, 5.285, 17.775], [8.301, 5.284, 17.776], [4.127, 9.217, 17.761], [8.32, 9.215, 17.757], [4.129, 1.301, 17.872], [8.309, 1.304, 17.866], [6.227, 7.248, 18.947], [2.071, 7.219, 18.923], [6.224, 11.305, 19.01], [2.066, 11.294, 18.982], [6.224, 3.173, 19.034], [2.072, 3.168, 19.055], [6.216, 5.236, 20.14], [2.062, 5.235, 20.146], [6.218, 9.26, 20.125], [2.062, 9.242, 20.107], [4.134, 11.224, 21.304], [8.303, 11.225, 21.307], [4.142, 3.278, 21.332], [8.296, 3.276, 21.332], [4.144, 7.244, 21.332], [8.293, 7.243, 21.334], [6.218, 1.33, 22.444], [2.066, 1.332, 22.451], [6.221, 5.362, 22.516], [2.067, 5.371, 22.52], [6.226, 9.15, 22.492], [2.069, 9.137, 22.484], [6.213, 11.201, 23.694], [2.06, 11.197, 23.689], [6.215, 3.3, 23.696], [2.062, 3.304, 23.694], [4.14, 5.222, 24.827], [8.293, 5.224, 24.83], [4.14, 9.192, 24.737], [8.295, 9.197, 24.753], [4.136, 1.324, 24.922], [8.293, 1.316, 24.928]]}, "structure_relaxed_in_r2scan": {"lattice_angstrom": [[8.308, 0.0, 0.0], [0.0, 11.84, 0.0], [4.145, 0.115, 40.705]], "species": ["Si", "Si", "Si", "Si", "Si", "Si", "Si", "Si", "Si", "Si", "Yb", "Yb", "Yb", "Yb", "Yb", "Yb", "As", "As", "As", "As", "Ga", "Yb", "Yb", "As", "As", "As", "In", "In", "As", "In", "In", "Ga", "Ga", "As", "As", "Ga", "Ga", "As", "As", "As", "In", "As", "In", "As", "In", "As", "In", "Ga", "As", "Ga", "As", "Ga", "As", "Ga", "As", "As", "In", "As", "In", "As", "In", "As", "In", "Ga", "As", "Ga", "As", "Ga", "As", "Ga", "As", "As", "In", "As", "In", "As", "In", "As", "In", "Ga", "As", "Ga", "As", "Ga", "As", "Ga", "As", "As", "As", "As", "As", "In", "In", "In", "In", "Ga", "Ga", "Ga", "Ga", "As", "As", "As", "As", "As", "In", "In", "As", "As", "As", "Ga", "In", "In", "As", "As", "Yb", "Yb", "Yb", "Yb", "Yb", "Yb", "Si", "As", "Si", "Si", "Si", "Si", "Si", "Si", "Si", "Si", "Si", "Yb", "Yb", "Yb", "Yb", "Yb", "Yb", "Si", "Si", "Si", "Si", "Si", "Si", "Si", "Si", "Si", "Si", "Yb", "Yb", "Yb", "Yb", "Yb", "Yb", "Si", "Si", "Si", "Si", "Si", "Si", "Si", "Si", "Si", "Si", "Yb", "Yb", "Yb", "Yb", "Yb", "Yb"], "cartesian_positions_angstrom": [[6.242, 7.003, -15.57], [2.07, 7.006, -15.572], [6.24, 3.011, -14.974], [2.073, 3.016, -14.975], [2.066, 11.258, -14.936], [6.246, 11.253, -14.935], [6.248, 8.999, -14.246], [2.064, 9.002, -14.248], [6.237, 5.146, -13.852], [2.075, 5.148, -13.848], [4.156, 7.127, -13.336], [8.31, 7.13, -13.324], [4.155, 10.712, -12.76], [4.155, 3.182, -12.828], [8.312, 3.177, -12.756], [8.309, 10.843, -12.52], [2.091, 1.182, -12.014], [6.219, 1.188, -12.003], [2.086, 8.56, -11.841], [6.225, 8.557, -11.837], [4.153, 0.866, -10.491], [2.075, 6.067, -10.432], [6.24, 6.069, -10.428], [0.004, 4.355, -9.491], [4.157, 4.445, -9.46], [0.001, 10.924, -9.396], [2.121, 2.572, -9.613], [6.195, 2.575, -9.61], [4.155, 10.606, -9.196], [6.372, 9.261, -9.243], [1.938, 9.261, -9.244], [4.155, 5.84, -7.349], [0.002, 5.791, -7.347], [6.25, 7.246, -7.431], [2.06, 7.246, -7.432], [0.0, 11.9, -7.197], [4.153, 11.929, -7.166], [2.065, 1.409, -7.251], [6.242, 1.407, -7.251], [0.0, 10.478, -5.193], [6.231, 8.88, -5.193], [0.0, 4.557, -5.193], [6.231, 2.96, -5.193], [4.154, 10.478, -5.193], [2.077, 8.88, -5.193], [4.154, 4.557, -5.193], [2.077, 2.96, -5.193], [0.0, 0.0, -3.116], [6.231, 7.283, -3.116], [0.0, 5.92, -3.116], [6.231, 1.363, -3.116], [4.154, 0.0, -3.116], [2.077, 7.283, -3.116], [4.154, 5.92, -3.116], [2.077, 1.363, -3.116], [0.0, 10.478, -1.038], [6.231, 8.88, -1.038], [0.0, 4.557, -1.038], [6.231, 2.96, -1.038], [4.154, 10.478, -1.038], [2.077, 8.88, -1.038], [4.154, 4.557, -1.038], [2.077, 2.96, -1.038], [0.0, 0.0, 1.038], [6.231, 7.283, 1.038], [0.0, 5.92, 1.038], [6.231, 1.363, 1.038], [4.154, 0.0, 1.038], [2.077, 7.283, 1.038], [4.154, 5.92, 1.038], [2.077, 1.363, 1.038], [0.0, 10.478, 3.116], [6.231, 8.88, 3.116], [0.0, 4.557, 3.116], [6.231, 2.96, 3.116], [4.154, 10.478, 3.116], [2.077, 8.88, 3.116], [4.154, 4.557, 3.116], [2.077, 2.96, 3.116], [0.0, 0.0, 5.193], [6.231, 7.283, 5.193], [0.0, 5.92, 5.193], [6.231, 1.363, 5.193], [4.154, 0.0, 5.193], [2.077, 7.283, 5.193], [4.154, 5.92, 5.193], [2.077, 1.363, 5.193], [4.149, 10.442, 7.23], [0.003, 10.496, 7.295], [4.145, 4.56, 7.302], [0.007, 4.584, 7.31], [6.242, 2.97, 7.286], [2.064, 2.952, 7.294], [6.255, 8.858, 7.327], [2.05, 8.841, 7.357], [4.16, 11.757, 9.32], [4.142, 5.99, 9.373], [8.307, 6.007, 9.391], [-0.007, 11.718, 9.494], [6.26, 1.372, 9.406], [2.046, 1.359, 9.422], [6.217, 7.33, 9.445], [2.079, 7.36, 9.528], [4.176, 10.32, 11.422], [2.06, 3.301, 11.268], [6.231, 3.309, 11.248], [8.281, 10.371, 11.552], [4.149, 4.876, 11.674], [8.297, 4.882, 11.688], [4.149, 1.001, 11.842], [6.276, 8.618, 11.85], [2.037, 8.731, 11.926], [1.971, 1.304, 13.319], [6.323, 1.314, 13.318], [4.133, 7.071, 14.04], [0.016, 7.079, 14.099], [4.137, 3.234, 14.334], [-0.018, 11.258, 14.309], [8.318, 3.273, 14.386], [4.141, 11.207, 14.38], [6.243, 9.201, 15.17], [6.211, 5.274, 15.222], [2.079, 5.261, 15.336], [6.187, 1.315, 15.645], [2.103, 1.326, 15.658], [2.082, 7.358, 16.438], [6.232, 7.305, 16.527], [2.063, 10.989, 16.532], [6.222, 11.075, 16.689], [2.079, 3.378, 16.72], [6.231, 3.32, 16.769], [4.15, 5.268, 17.743], [8.308, 5.269, 17.744], [4.17, 9.202, 17.73], [8.284, 9.201, 17.728], [4.132, 1.309, 17.761], [8.318, 1.315, 17.751], [6.227, 7.237, 18.851], [2.074, 7.214, 18.8], [6.224, 11.42, 19.017], [2.071, 11.333, 18.908], [6.224, 3.029, 19.089], [2.07, 3.087, 19.05], [6.224, 5.202, 20.033], [2.072, 5.229, 20.044], [6.227, 9.277, 19.999], [2.068, 9.244, 19.975], [4.137, 11.112, 21.194], [8.312, 11.114, 21.19], [4.142, 3.395, 21.229], [8.305, 3.398, 21.231], [4.147, 7.245, 21.103], [8.303, 7.245, 21.101], [6.223, 1.331, 22.02], [2.071, 1.327, 22.034], [6.224, 5.485, 22.401], [2.071, 5.486, 22.412], [6.223, 9.026, 22.364], [2.073, 9.039, 22.338], [6.216, 11.212, 23.393], [2.078, 11.213, 23.397], [6.224, 3.292, 23.377], [2.07, 3.292, 23.378], [4.149, 5.073, 24.574], [8.299, 5.072, 24.576], [4.145, 9.311, 24.458], [8.302, 9.301, 24.454], [4.148, 1.318, 24.446], [8.3, 1.314, 24.444]]}}], "notes_on_the_results": {"notes": ["in cell 1 the two interfaces together are rich in the semiconductor's anions, as the search could choose among a face's endings and add atoms; a real contact with fewer to draw on could have another barrier", "the relaxation of cell 1 stopped before it had settled, so those values aren't a fully relaxed interface's", "at electron barriers under 0.17 eV the Fermi level is inside r²SCAN's own conduction band, whose electrons may hold the barrier up", "in its cell the two crystals have mixed, so the interface isn't abrupt: the barrier there is that of the mixed layer found, and not of the contact's own crystal and face, and the interface energy includes the heat of that reaction, as far as this thin cell and short search let it go", "the search could add or remove atoms at the chemical potentials given, as if from a reservoir, and the interface energy includes what that gained; had the two crystals been their only source, with pure elements left over or the alloy's proportions shifted, the same cells would give 0.50 J/m², or less if those elements reacted in turn", "the learned potential has this contact's own cell up to 6% from r²SCAN's, so its choice of cells is less sure", "the calculated gap is 0.2 to 0.4 eV narrower than the measured one"]}, "run_times": ["structure search with the learned potential PET-MAD (169 atoms): 729 s on 16 vCPUs (AMD EPYC).", "r²SCAN relaxation in our DFT code (169 atoms): 4,267 s on 16 vCPUs (AMD EPYC).", "r²SCAN single point in our DFT code (169 atoms): 1,067 s on 60 vCPUs (Intel Xeon).", "r²SCAN relaxation of the bulk contact, strained and unstrained, in our DFT code (8 atoms): 273 s on 4 vCPUs (Intel Xeon)."]}